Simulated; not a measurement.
{"formula": "LaMg9Al2", "space_group": "I4_1/amd", "property": "plasma frequency and Fermi velocity", "method": {"name": "r²SCAN", "program": "The DFT code and BoltzTraP2 26.3.1", "known_error": "In our tests on 28 metals, its plasma frequencies missed the measured ones by 13% in the median and were mostly too high, most of all in the magnets Fe and FeSn, at 1.7 and 2.6 times the measured."}, "notes": ["BoltzTraP2 interpolated the bands from 1881 irreducible k-points. The sums over the Fermi surface are at 300 K, without spin–orbit coupling. The plasma frequency is Drude's, unscreened. All electrons are taken to have one mean free path λ, which isn't calculated. Correlations that make electrons heavier are left out."], "structure": {"origin_choice": 2, "cell": {"a": 11.997, "c": 7.695}, "sites": [["La", "4a", 0, 0.75, 0.125], ["Mg", "4b", 0, 0.25, 0.375], ["Mg", "32i", 0.1223, 0.0494, 0.1811], ["Al", "8d", 0, 0, 0.5]], "relaxed_in": "r²SCAN", "starting_structure": "a calculated one from the Alexandria database"}, "values": {"plasma_frequency_eV": 2.84, "rms_fermi_velocity_1e5_m_per_s": 3.72, "resistivity_times_mean_free_path_1e-16_ohm_m2": 24.4, "lowest_plasma_frequency_eV": 2.71, "highest_plasma_frequency_eV": 3.09, "resistivity_times_mean_free_path_along_best_axis_1e-16_ohm_m2": 21.2, "resistivity_times_mean_free_path_along_worst_axis_1e-16_ohm_m2": 26.4}, "ground_state": {"method": "r²SCAN", "program": "dft", "energy_above_hull_meV_per_atom": 61, "magnetic_order": "none"}, "notes_on_the_results": {"notes": ["The plasma frequency is 2.71 eV in the ab plane and 3.09 along c, with a root mean square of 2.84. On their own k-mesh, these sums have 0.51 states per eV and atom at the Fermi level.", "The resistivity times λ is 26.4 × 10⁻¹⁶ Ω m² in the ab plane and 21.2 along c, with a harmonic mean of 24.4."]}, "run_times": {"this_property": ["r²SCAN single point with band energies, 12 runs (24 atoms, 96 k-points): from 7 s (bands at 26 k-points) to 2.3 min (bands at 940 k-points) on 16 vCPUs, summing to 12 min.", "BoltzTraP2, band interpolation and Boltzmann transport, 6 runs (24 atoms): from 3 s (8 bands, 26 irreducible k-points) to 38 s (9 bands, 1,881 irreducible k-points) on 4 vCPUs (AMD EPYC), summing to 63 s.", "Together these used 3.4 vCPU-hours."]}}